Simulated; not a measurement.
{"series": "A molecule breaks one of a surface atom's bonds (the proton's relay: none; the surface: amorphous Si₃N₄ with 4.3 NH₂ and 4.3 NH per nm²; the site: 1; the bond: to NH₂; the atom's end groups: (NH₂); the atom's bonds to the solid: 3)", "what_changes": "the etchant", "about": "These values are gathered from the members' own records, and the series may have further members that aren't given here. A pair of members is compared in the methods that have both. The methods disagree on it if two put it in opposite orders, each by more than any stated margin, and it's otherwise too close to tell if one is within that margin. Signs are counted likewise. A percentage is null where the mean size is within the margin. Agreement between methods doesn't show that they're right.", "quantities": [{"quantity": "the barrier from the lowest earlier minimum on the surface to the saddle, in eV", "methods_and_checks": ["Plane-wave PAW DFT on slabs in VASP 6.6.1, with no zero-point terms. A learned potential proposed the structures, r²SCAN+rVV10 converged them, and any other method is a single point on those. Where 17 saddles from the same search were set against experiments, mostly for small molecules on silicon and metals, r²SCAN+rVV10's energy from the gas was off by 0.38 eV on average (70% of their mean size), and too low in 16. Against seven measured activation energies of eliminations from silanes, halodisilanes and germanes in the gas, r²SCAN+rVV10 with zero-point terms was off by 0.18 eV on average (8%), and missed our mark on the changes between like reactions (0.28 eV off, or about 100% of their mean size). On those molecules ωB97M-V (7%) and CCSD(T) (5%) met our marks. The highest step of one atom's removal didn't predict the measured activation energies of eight whole etches of Si and SiO₂, and missed our mark. Three of those, all by halogens or their atoms, had a stage for which no path to a stable product was found, and the other five were off by 0.8 eV on average (about 80%). These checks, and any counts of repeated searches, are from calculations in our DFT code, another code. The quickest 26 of 28 steps that were searched afresh in both codes had the same sort of outcome, though in one a search found only a part of the path. Their r²SCAN+rVV10 barriers and other energies differed by a mean 0.018 eV (under 2%), and by at most 0.05 eV but for two reaction energies (0.13 and 0.28 eV), whose searches probably found different products. The other 2 weren't compared. RPBE has no dispersion term, so can put a state that dispersion binds, as it does a large adsorbed molecule, far too high. The methods' agreement is therefore also counted without it."], "members": [{"member": "HCl", "note": "Only a later part of the step has a saddle. In its adsorbed complex a proton is shared or has passed to a base."}, {"member": "HF", "note": "Its own record lists a doubt.", "r²SCAN+rVV10": 1.12, "HSE06-D3(BJ)": 1.14, "rev-vdW-DF2": 1.03, "RPBE": 1.11}, {"member": "H₂O", "note": "Its own record lists a doubt.", "r²SCAN+rVV10": 1.38, "HSE06-D3(BJ)": 1.46, "rev-vdW-DF2": 1.28, "RPBE": 1.42}], "agreement": {"margin": 0.03, "all methods but RPBE": {"on_each_member's_sign": {"agree": 2, "disagree": 0}, "on_each_pair's_order": {"agree": 1, "disagree": 0}}, "all methods": {"on_each_member's_sign": {"agree": 2, "disagree": 0}, "on_each_pair's_order": {"agree": 1, "disagree": 0}}, "HSE06-D3(BJ) against r²SCAN+rVV10": {"on_each_member's_sign": {"agree": 2, "disagree": 0}, "on_each_pair's_order": {"agree": 1, "disagree": 0}, "mean_difference": 0.05, "mean_absolute_difference_as_percent_of_the_mean_size": 4.0, "mean_absolute_difference_in_changes_between_members_as_percent_of_their_mean_size": 23.1}, "rev-vdW-DF2 against r²SCAN+rVV10": {"on_each_member's_sign": {"agree": 2, "disagree": 0}, "on_each_pair's_order": {"agree": 1, "disagree": 0}, "mean_difference": -0.095, "mean_absolute_difference_as_percent_of_the_mean_size": 7.6, "mean_absolute_difference_in_changes_between_members_as_percent_of_their_mean_size": 3.8}, "RPBE against r²SCAN+rVV10": {"on_each_member's_sign": {"agree": 2, "disagree": 0}, "on_each_pair's_order": {"agree": 1, "disagree": 0}, "mean_difference": 0.015, "mean_absolute_difference_as_percent_of_the_mean_size": 2.0, "mean_absolute_difference_in_changes_between_members_as_percent_of_their_mean_size": 19.2}}}, {"quantity": "the largest rise on the whole way from the reactants to the products, any desorption included, in eV", "methods_and_checks": ["Plane-wave PAW DFT on slabs in VASP 6.6.1, with no zero-point terms. A learned potential proposed the structures, r²SCAN+rVV10 converged them, and any other method is a single point on those. Where 17 saddles from the same search were set against experiments, mostly for small molecules on silicon and metals, r²SCAN+rVV10's energy from the gas was off by 0.38 eV on average (70% of their mean size), and too low in 16. Against seven measured activation energies of eliminations from silanes, halodisilanes and germanes in the gas, r²SCAN+rVV10 with zero-point terms was off by 0.18 eV on average (8%), and missed our mark on the changes between like reactions (0.28 eV off, or about 100% of their mean size). On those molecules ωB97M-V (7%) and CCSD(T) (5%) met our marks. The highest step of one atom's removal didn't predict the measured activation energies of eight whole etches of Si and SiO₂, and missed our mark. Three of those, all by halogens or their atoms, had a stage for which no path to a stable product was found, and the other five were off by 0.8 eV on average (about 80%). These checks, and any counts of repeated searches, are from calculations in our DFT code, another code. The quickest 26 of 28 steps that were searched afresh in both codes had the same sort of outcome, though in one a search found only a part of the path. Their r²SCAN+rVV10 barriers and other energies differed by a mean 0.018 eV (under 2%), and by at most 0.05 eV but for two reaction energies (0.13 and 0.28 eV), whose searches probably found different products. The other 2 weren't compared. RPBE has no dispersion term, so can put a state that dispersion binds, as it does a large adsorbed molecule, far too high. The methods' agreement is therefore also counted without it."], "members": [{"member": "HCl", "note": "Only a later part of the step has a saddle. In its adsorbed complex a proton is shared or has passed to a base."}, {"member": "HF", "note": "Its own record lists a doubt.", "r²SCAN+rVV10": 1.12, "HSE06-D3(BJ)": 1.14, "rev-vdW-DF2": 1.03, "RPBE": 1.11}, {"member": "H₂O", "note": "Its own record lists a doubt.", "r²SCAN+rVV10": 1.38, "HSE06-D3(BJ)": 1.46, "rev-vdW-DF2": 1.28, "RPBE": 1.42}], "agreement": {"margin": 0.03, "all methods but RPBE": {"on_each_member's_sign": {"agree": 2, "disagree": 0}, "on_each_pair's_order": {"agree": 1, "disagree": 0}}, "all methods": {"on_each_member's_sign": {"agree": 2, "disagree": 0}, "on_each_pair's_order": {"agree": 1, "disagree": 0}}, "HSE06-D3(BJ) against r²SCAN+rVV10": {"on_each_member's_sign": {"agree": 2, "disagree": 0}, "on_each_pair's_order": {"agree": 1, "disagree": 0}, "mean_difference": 0.05, "mean_absolute_difference_as_percent_of_the_mean_size": 4.0, "mean_absolute_difference_in_changes_between_members_as_percent_of_their_mean_size": 23.1}, "rev-vdW-DF2 against r²SCAN+rVV10": {"on_each_member's_sign": {"agree": 2, "disagree": 0}, "on_each_pair's_order": {"agree": 1, "disagree": 0}, "mean_difference": -0.095, "mean_absolute_difference_as_percent_of_the_mean_size": 7.6, "mean_absolute_difference_in_changes_between_members_as_percent_of_their_mean_size": 3.8}, "RPBE against r²SCAN+rVV10": {"on_each_member's_sign": {"agree": 2, "disagree": 0}, "on_each_pair's_order": {"agree": 1, "disagree": 0}, "mean_difference": 0.015, "mean_absolute_difference_as_percent_of_the_mean_size": 2.0, "mean_absolute_difference_in_changes_between_members_as_percent_of_their_mean_size": 19.2}}}, {"quantity": "the saddle's energy from the gas, in eV", "methods_and_checks": ["Plane-wave PAW DFT on slabs in VASP 6.6.1, with no zero-point terms. A learned potential proposed the structures, r²SCAN+rVV10 converged them, and any other method is a single point on those. Where 17 saddles from the same search were set against experiments, mostly for small molecules on silicon and metals, r²SCAN+rVV10's energy from the gas was off by 0.38 eV on average (70% of their mean size), and too low in 16. Against seven measured activation energies of eliminations from silanes, halodisilanes and germanes in the gas, r²SCAN+rVV10 with zero-point terms was off by 0.18 eV on average (8%), and missed our mark on the changes between like reactions (0.28 eV off, or about 100% of their mean size). On those molecules ωB97M-V (7%) and CCSD(T) (5%) met our marks. The highest step of one atom's removal didn't predict the measured activation energies of eight whole etches of Si and SiO₂, and missed our mark. Three of those, all by halogens or their atoms, had a stage for which no path to a stable product was found, and the other five were off by 0.8 eV on average (about 80%). These checks, and any counts of repeated searches, are from calculations in our DFT code, another code. The quickest 26 of 28 steps that were searched afresh in both codes had the same sort of outcome, though in one a search found only a part of the path. Their r²SCAN+rVV10 barriers and other energies differed by a mean 0.018 eV (under 2%), and by at most 0.05 eV but for two reaction energies (0.13 and 0.28 eV), whose searches probably found different products. The other 2 weren't compared. RPBE has no dispersion term, so can put a state that dispersion binds, as it does a large adsorbed molecule, far too high. The methods' agreement is therefore also counted without it."], "members": [{"member": "HCl", "note": "Only a later part of the step has a saddle. In its adsorbed complex a proton is shared or has passed to a base."}, {"member": "HF", "note": "Its own record lists a doubt.", "r²SCAN+rVV10": 0.11, "HSE06-D3(BJ)": 0.21, "rev-vdW-DF2": 0.05, "RPBE": 0.47}, {"member": "H₂O", "note": "Its own record lists a doubt.", "r²SCAN+rVV10": 0.61, "HSE06-D3(BJ)": 0.69, "rev-vdW-DF2": 0.56, "RPBE": 1.13}], "agreement": {"margin": 0.03, "all methods but RPBE": {"on_each_member's_sign": {"agree": 2, "disagree": 0}, "on_each_pair's_order": {"agree": 1, "disagree": 0}}, "all methods": {"on_each_member's_sign": {"agree": 2, "disagree": 0}, "on_each_pair's_order": {"agree": 1, "disagree": 0}}, "HSE06-D3(BJ) against r²SCAN+rVV10": {"on_each_member's_sign": {"agree": 2, "disagree": 0}, "on_each_pair's_order": {"agree": 1, "disagree": 0}, "mean_difference": 0.09, "mean_absolute_difference_as_percent_of_the_mean_size": 25.0, "mean_absolute_difference_in_changes_between_members_as_percent_of_their_mean_size": 4.0}, "rev-vdW-DF2 against r²SCAN+rVV10": {"on_each_member's_sign": {"agree": 2, "disagree": 0}, "on_each_pair's_order": {"agree": 1, "disagree": 0}, "mean_difference": -0.055, "mean_absolute_difference_as_percent_of_the_mean_size": 15.3, "mean_absolute_difference_in_changes_between_members_as_percent_of_their_mean_size": 2.0}, "RPBE against r²SCAN+rVV10": {"on_each_member's_sign": {"agree": 2, "disagree": 0}, "on_each_pair's_order": {"agree": 1, "disagree": 0}, "mean_difference": 0.44, "mean_absolute_difference_as_percent_of_the_mean_size": 122.2, "mean_absolute_difference_in_changes_between_members_as_percent_of_their_mean_size": 32.0}}}, {"quantity": "the adsorption energy, in eV", "methods_and_checks": ["Plane-wave PAW DFT on slabs in VASP 6.6.1, with no zero-point terms. A learned potential proposed the structures, r²SCAN+rVV10 converged them, and any other method is a single point on those. Where 17 saddles from the same search were set against experiments, mostly for small molecules on silicon and metals, r²SCAN+rVV10's energy from the gas was off by 0.38 eV on average (70% of their mean size), and too low in 16. Against seven measured activation energies of eliminations from silanes, halodisilanes and germanes in the gas, r²SCAN+rVV10 with zero-point terms was off by 0.18 eV on average (8%), and missed our mark on the changes between like reactions (0.28 eV off, or about 100% of their mean size). On those molecules ωB97M-V (7%) and CCSD(T) (5%) met our marks. The highest step of one atom's removal didn't predict the measured activation energies of eight whole etches of Si and SiO₂, and missed our mark. Three of those, all by halogens or their atoms, had a stage for which no path to a stable product was found, and the other five were off by 0.8 eV on average (about 80%). These checks, and any counts of repeated searches, are from calculations in our DFT code, another code. The quickest 26 of 28 steps that were searched afresh in both codes had the same sort of outcome, though in one a search found only a part of the path. Their r²SCAN+rVV10 barriers and other energies differed by a mean 0.018 eV (under 2%), and by at most 0.05 eV but for two reaction energies (0.13 and 0.28 eV), whose searches probably found different products. The other 2 weren't compared. RPBE has no dispersion term, so can put a state that dispersion binds, as it does a large adsorbed molecule, far too high. The methods' agreement is therefore also counted without it."], "members": [{"member": "HCl", "note": "Its own record lists a doubt. Its path starts with one bond already parted, for which no saddle was located. In its adsorbed complex a proton is shared or has passed to a base.", "r²SCAN+rVV10": -1.37, "HSE06-D3(BJ)": -1.39, "rev-vdW-DF2": -1.3, "RPBE": -0.7}, {"member": "HF", "note": "Its own record lists a doubt.", "r²SCAN+rVV10": -1.01, "HSE06-D3(BJ)": -0.94, "rev-vdW-DF2": -0.97, "RPBE": -0.64}, {"member": "H₂O", "note": "Its own record lists a doubt.", "r²SCAN+rVV10": -0.77, "HSE06-D3(BJ)": -0.77, "rev-vdW-DF2": -0.72, "RPBE": -0.29}], "agreement": {"margin": 0.03, "all methods but RPBE": {"on_each_member's_sign": {"agree": 3, "disagree": 0}, "on_each_pair's_order": {"agree": 3, "disagree": 0}}, "all methods": {"on_each_member's_sign": {"agree": 3, "disagree": 0}, "on_each_pair's_order": {"agree": 3, "disagree": 0}}, "HSE06-D3(BJ) against r²SCAN+rVV10": {"on_each_member's_sign": {"agree": 3, "disagree": 0}, "on_each_pair's_order": {"agree": 3, "disagree": 0}, "mean_difference": 0.0167, "mean_absolute_difference_as_percent_of_the_mean_size": 2.9, "mean_absolute_difference_in_changes_between_members_as_percent_of_their_mean_size": 15.0}, "rev-vdW-DF2 against r²SCAN+rVV10": {"on_each_member's_sign": {"agree": 3, "disagree": 0}, "on_each_pair's_order": {"agree": 3, "disagree": 0}, "mean_difference": 0.0533, "mean_absolute_difference_as_percent_of_the_mean_size": 5.1, "mean_absolute_difference_in_changes_between_members_as_percent_of_their_mean_size": 5.0}, "RPBE against r²SCAN+rVV10": {"on_each_member's_sign": {"agree": 3, "disagree": 0}, "on_each_pair's_order": {"agree": 3, "disagree": 0}, "mean_difference": 0.507, "mean_absolute_difference_as_percent_of_the_mean_size": 48.3, "mean_absolute_difference_in_changes_between_members_as_percent_of_their_mean_size": 50.0}}}, {"quantity": "the reaction energy, in eV", "methods_and_checks": ["Plane-wave PAW DFT on slabs in VASP 6.6.1, with no zero-point terms. A learned potential proposed the structures, r²SCAN+rVV10 converged them, and any other method is a single point on those. Where 17 saddles from the same search were set against experiments, mostly for small molecules on silicon and metals, r²SCAN+rVV10's energy from the gas was off by 0.38 eV on average (70% of their mean size), and too low in 16. Against seven measured activation energies of eliminations from silanes, halodisilanes and germanes in the gas, r²SCAN+rVV10 with zero-point terms was off by 0.18 eV on average (8%), and missed our mark on the changes between like reactions (0.28 eV off, or about 100% of their mean size). On those molecules ωB97M-V (7%) and CCSD(T) (5%) met our marks. The highest step of one atom's removal didn't predict the measured activation energies of eight whole etches of Si and SiO₂, and missed our mark. Three of those, all by halogens or their atoms, had a stage for which no path to a stable product was found, and the other five were off by 0.8 eV on average (about 80%). These checks, and any counts of repeated searches, are from calculations in our DFT code, another code. The quickest 26 of 28 steps that were searched afresh in both codes had the same sort of outcome, though in one a search found only a part of the path. Their r²SCAN+rVV10 barriers and other energies differed by a mean 0.018 eV (under 2%), and by at most 0.05 eV but for two reaction energies (0.13 and 0.28 eV), whose searches probably found different products. The other 2 weren't compared. RPBE has no dispersion term, so can put a state that dispersion binds, as it does a large adsorbed molecule, far too high. The methods' agreement is therefore also counted without it."], "members": [{"member": "HCl", "note": "Its own record lists a doubt. In its adsorbed complex a proton is shared or has passed to a base.", "r²SCAN+rVV10": -0.47, "HSE06-D3(BJ)": -0.51, "rev-vdW-DF2": -0.48, "RPBE": -0.5}, {"member": "HF", "note": "Its own record lists a doubt.", "r²SCAN+rVV10": -1.07, "HSE06-D3(BJ)": -0.96, "rev-vdW-DF2": -1.0, "RPBE": -1.15}, {"member": "H₂O", "note": "Its own record lists a doubt.", "r²SCAN+rVV10": -0.56, "HSE06-D3(BJ)": -0.5, "rev-vdW-DF2": -0.53, "RPBE": -0.6}], "agreement": {"margin": 0.03, "all methods but RPBE": {"on_each_member's_sign": {"agree": 3, "disagree": 0}, "on_each_pair's_order": {"agree": 2, "disagree": 0, "too_close_to_tell": 1}}, "all methods": {"on_each_member's_sign": {"agree": 3, "disagree": 0}, "on_each_pair's_order": {"agree": 2, "disagree": 0, "too_close_to_tell": 1}}, "HSE06-D3(BJ) against r²SCAN+rVV10": {"on_each_member's_sign": {"agree": 3, "disagree": 0}, "on_each_pair's_order": {"agree": 2, "disagree": 0, "too_close_to_tell": 1}, "mean_difference": 0.0433, "mean_absolute_difference_as_percent_of_the_mean_size": 10.0, "mean_absolute_difference_in_changes_between_members_as_percent_of_their_mean_size": 25.0}, "rev-vdW-DF2 against r²SCAN+rVV10": {"on_each_member's_sign": {"agree": 3, "disagree": 0}, "on_each_pair's_order": {"agree": 3, "disagree": 0}, "mean_difference": 0.03, "mean_absolute_difference_as_percent_of_the_mean_size": 5.2, "mean_absolute_difference_in_changes_between_members_as_percent_of_their_mean_size": 13.3}, "RPBE against r²SCAN+rVV10": {"on_each_member's_sign": {"agree": 3, "disagree": 0}, "on_each_pair's_order": {"agree": 3, "disagree": 0}, "mean_difference": -0.05, "mean_absolute_difference_as_percent_of_the_mean_size": 7.1, "mean_absolute_difference_in_changes_between_members_as_percent_of_their_mean_size": 8.3}}}]}